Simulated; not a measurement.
{"material": "amorphous SiO₂/largely crystalline HfO₂ with an oxide layer of 50% Sm and 50% V", "family": "dipole layers between amorphous silica and largely crystalline hafnia", "design": {"dopant": "Sm", "codopant": "V", "share": 50}, "added_cations_1e14_per_cm2": {"Sm": 3.63, "V": 3.63}, "method": "Learned potentials made this structure. NEP89 quenched the two films, and PET-MAD relaxed them, and then, with every mass set to 25 u, melted the middle of the stack at 5000 K, held it at 3200 K for 4.5 ps, cooled it to 1400 K in 9 ps and then to 100 K, and relaxed it. r²SCAN in our DFT code at 500 eV (PAW, Γ point, dipole correction) then relaxed it for up to 12 steps, towards 0.12 eV/Å. Atoms tagged 0 stayed where the potentials put them, and those tagged 2 moved as one body. The undoped stacks' and crystalline oxides' values were calculated beforehand in our DFT code, with the same PAW files. A threshold shift is the vacuum step of a blank, which is the same stack with a layer of HfO₂, less this stack's. The learned potential is poor for open 4f shells, so it melted Y in place of Sm, and only the DFT relaxation tells the two apart. There Sm is trivalent, with its 4f electrons held in the core, so their levels are left out of the gap.", "check_against_measurements": "This method missed its check: for six elements, differences between mean shifts were 0.32 V off, where 0.25 was allowed and predicting no change gives 0.44. That supports a large change's direction, and not its size. The other quantities are unchecked. No measured shift was compared for Sm. No measured shift was compared for V.", "limits": "There is no silicon channel, gate metal or fixed charge, and the layer was put at the interface by hand. The potentials have no explicit long-range electrostatics. PET-MAD's energies favour large dipoles more than r²SCAN's do, so it probably exaggerates differences between layers. The slab's free faces can set its gap. The melt's height is fixed by an assumed volume for each oxide, which the added thickness mostly repeats.", "note": "This is one small glass. Its step scatters from glass to glass by 0.6 to 1.2 V, depending on the layer, so only the mean of many is a prediction. A state's shares are as our DFT code divides it among the atoms, and another division would give other shares.", "caution": "Some of these results are doubtful; see the notes after them.", "zero_of_the_shifts": "The blank only adds HfO₂ to HfO₂, which should shift nothing, yet its vacuum step lies 0.26 ± 0.05 V from that of the stack with no layer, for an unknown cause. So the zero of these shifts is unsure by about that much, and those from the blank were mostly more negative than the measured ones. This layer's mean shift is negative from the blank and positive from the stack with no layer, so the calculation doesn't show which way it moves a threshold.", "threshold_shift_of_all_cells_V": {"mean": -0.241, "standard_error": 0.066, "cells": 127, "mean_from_the_stack_with_no_layer": 0.026}, "r2SCAN": {"vacuum_step_hafnia_less_silica_eV": -1.389, "slab_gap_eV": 1.742, "highest_filled_state_shares": {"O": 0.95, "Si": 0.02, "Hf": 0.02, "V": 0.0, "Sm": 0.01}, "lowest_empty_state_shares": {"O": 0.3, "Si": 0.0, "Hf": 0.01, "V": 0.68, "Sm": 0.01}, "threshold_shift_V": -0.195, "largest_force_left_eV_per_angstrom": 0.102, "dopants": {"Sm": {"effective_coordination_number": 5.19, "oxygen_bond_angstrom": 2.324, "share_of_its_oxygens_on_Si": 0.19, "share_of_its_oxygens_on_Hf": 0.52}, "V": {"effective_coordination_number": 3.75, "oxygen_bond_angstrom": 1.718, "share_of_its_oxygens_on_Si": 0.07, "share_of_its_oxygens_on_Hf": 0.47}}, "Si_O_Si_bridges": 46, "oxygens_on_one_Si": 4, "O_O_bonds": 0}, "structure_from_the_learned_potentials": {"cell_angstrom": [10.5, 10.5, 30.0], "elements": "O O Si O O O O Si O O O Si O O O Si O Si Si O O O O O O O Si O Si Si O O O Si O O Si O Si O Si O O O O Si O O Si O Si O O O O Si O O Si O O Si Si O O Si Si O Si Si O O O Hf O Hf O Hf Hf Hf Hf Hf O O O O O Hf O O O O O O O Hf O Hf O Hf O Hf O O Hf O Hf O Hf O O O Hf O O O O Hf O O O O O Hf O Hf Hf O O O Hf O Hf O O O O Hf O Hf O O O O V O V Sm V O O O Sm O O O O Sm O Sm V O O O O O O O", "tags": "011101100111100111110100110110010101000001100110000011000111101100001101111222121222221211121211222122211122121111222122121211211211111122222121111111111111111111111111", "positions_angstrom": [[8.967, 6.445, 8.456], [7.105, 9.11, 17.029], [1.343, 3.75, 12.076], [5.16, 6.62, 10.109], [9.405, 0.626, 8.342], [5.683, 2.772, 13.592], [9.155, 5.008, 10.54], [9.169, 3.607, 6.587], [5.308, 5.463, 5.628], [5.132, 4.591, 11.766], [5.993, 10.028, 11.179], [7.445, 9.352, 11.342], [1.493, 7.945, 11.565], [7.286, 8.563, 8.219], [1.901, 3.538, 7.869], [2.768, 1.098, 13.111], [8.514, 10.414, 10.755], [2.021, 4.332, 9.257], [9.707, 10.232, 9.657], [2.932, 9.544, 10.061], [4.008, 9.13, 7.708], [3.587, 4.738, 9.408], [6.119, 5.39, 8.061], [0.86, 5.498, 9.129], [2.065, 2.58, 12.911], [7.634, 3.862, 12.289], [3.455, 10.267, 8.704], [8.902, 6.105, 12.902], [1.732, 9.516, 11.167], [6.698, 5.622, 6.509], [3.082, 10.198, 5.546], [0.59, 10.414, 10.419], [2.336, 0.606, 7.88], [6.099, 3.343, 12.165], [7.866, 4.524, 6.162], [10.274, 3.787, 12.533], [9.377, 0.523, 6.715], [7.292, 7.122, 6.153], [1.704, 3.716, 6.266], [3.676, 7.601, 5.413], [1.979, 0.696, 6.285], [4.019, 1.044, 12.021], [7.772, 8.82, 12.888], [3.804, 6.419, 7.593], [4.608, 0.813, 9.227], [2.201, 6.842, 12.583], [6.037, 2.228, 10.966], [8.884, 2.026, 6.262], [8.414, 7.812, 9.13], [9.402, 3.874, 8.172], [4.685, 5.792, 8.784], [0.396, 0.261, 6.137], [1.566, 3.391, 10.494], [6.34, 6.687, 12.647], [2.661, 4.949, 5.703], [9.754, 5.168, 9.077], [0.123, 4.007, 5.904], [8.71, 2.961, 15.098], [7.74, 7.176, 13.264], [3.811, 6.917, 12.334], [7.722, 7.903, 10.596], [7.172, 8.71, 6.586], [8.993, 4.666, 12.096], [1.831, 5.291, 12.22], [8.358, 9.813, 6.216], [4.127, 9.036, 6.092], [3.829, 6.07, 6.01], [2.122, 2.226, 5.709], [5.099, 6.202, 11.7], [5.117, 0.897, 10.834], [5.762, 9.239, 5.92], [9.757, 8.696, 9.15], [8.984, 4.552, 18.929], [7.512, 3.016, 19.291], [7.659, 0.26, 14.999], [3.854, 9.444, 23.052], [0.352, 5.562, 24.532], [2.101, 1.607, 24.156], [3.763, 8.489, 19.282], [7.349, 4.2, 23.062], [5.559, 5.96, 20.499], [2.102, 6.859, 24.16], [9.092, 5.61, 22.581], [7.354, 8.008, 24.587], [9.09, 0.359, 22.569], [0.352, 8.005, 24.583], [3.782, 1.745, 20.653], [0.351, 4.196, 23.058], [3.77, 7.003, 20.734], [0.403, 9.786, 20.984], [7.469, 1.635, 20.719], [5.604, 8.329, 22.772], [5.411, 4.786, 18.802], [2.101, 5.609, 22.577], [0.23, 7.001, 20.262], [0.233, 8.176, 18.426], [7.349, 2.755, 24.585], [7.351, 9.446, 23.053], [9.098, 3.083, 22.769], [9.028, 5.891, 20.442], [9.101, 8.329, 22.768], [0.35, 9.445, 23.054], [7.346, 0.313, 24.527], [0.31, 4.511, 20.87], [7.336, 8.5, 19.178], [2.165, 9.857, 18.92], [9.097, 1.609, 24.155], [5.6, 3.083, 22.771], [2.067, 0.582, 20.47], [5.603, 5.612, 22.579], [3.926, 4.444, 20.886], [8.714, 7.105, 18.498], [0.44, 3.256, 19.195], [9.31, 1.969, 18.992], [3.853, 0.31, 24.526], [2.103, 3.08, 22.766], [0.352, 2.753, 24.578], [9.293, 0.484, 20.449], [5.599, 0.36, 22.567], [3.852, 8.004, 24.583], [7.252, 4.46, 20.857], [2.102, 8.33, 22.768], [7.36, 7.033, 20.687], [5.603, 6.859, 24.165], [6.717, 4.886, 16.273], [3.812, 3.21, 19.228], [5.599, 1.606, 24.156], [5.523, 9.933, 18.812], [2.22, 7.278, 18.733], [0.343, 0.312, 24.525], [5.606, 0.688, 20.492], [5.629, 2.225, 19.096], [2.014, 5.94, 20.401], [7.275, 9.689, 20.84], [1.008, 9.03, 16.76], [0.49, 1.818, 20.686], [7.348, 5.563, 24.543], [9.1, 6.86, 24.164], [3.848, 2.752, 24.585], [3.852, 4.196, 23.059], [2.099, 0.357, 22.573], [2.139, 4.524, 18.99], [3.851, 5.562, 24.534], [4.451, 3.48, 16.814], [7.26, 9.189, 15.24], [9.195, 9.565, 18.973], [5.182, 4.985, 17.022], [2.198, 7.258, 16.154], [5.285, 9.786, 16.92], [0.282, 6.606, 17.055], [5.012, 0.851, 16.577], [7.89, 7.434, 14.887], [6.381, 2.45, 15.5], [1.914, 10.323, 12.546], [10.361, 3.67, 17.089], [2.124, 2.016, 18.619], [3.77, 9.006, 17.051], [1.996, 0.446, 16.661], [5.583, 9.184, 15.1], [8.978, 5.574, 16.854], [9.342, 2.372, 16.517], [5.551, 7.429, 18.967], [3.915, 9.718, 20.912], [1.858, 7.141, 14.108], [7.659, 2.413, 17.303], [4.175, 6.203, 16.502], [10.383, 1.066, 16.352], [2.892, 0.857, 14.698]]}, "structure_after_r2SCAN": {"cell_angstrom": [10.5, 10.5, 30.0], "elements": "O O Si O O O O Si O O O Si O O O Si O Si Si O O O O O O O Si O Si Si O O O Si O O Si O Si O Si O O O O Si O O Si O Si O O O O Si O O Si O O Si Si O O Si Si O Si Si O O O Hf O Hf O Hf Hf Hf Hf Hf O O O O O Hf O O O O O O O Hf O Hf O Hf O Hf O O Hf O Hf O Hf O O O Hf O O O O Hf O O O O O Hf O Hf Hf O O O Hf O Hf O O O O Hf O Hf O O O O V O V Sm V O O O Sm O O O O Sm O Sm V O O O O O O O", "tags": "011101100111100111110100110110010101000001100110000011000111101100001101111222121222221211121211222122211122121111222122121211211211111122222121111111111111111111111111", "positions_angstrom": [[8.967, 6.445, 8.456], [7.208, 9.291, 16.793], [1.342, 3.729, 12.006], [5.145, 6.691, 10.071], [9.405, 0.626, 8.342], [5.586, 2.786, 13.418], [9.148, 5.026, 10.54], [9.169, 3.607, 6.587], [5.308, 5.463, 5.628], [5.205, 4.647, 11.634], [6.02, 10.058, 11.184], [7.463, 9.374, 11.327], [1.474, 7.937, 11.473], [7.286, 8.563, 8.219], [1.901, 3.538, 7.869], [2.829, 1.118, 13.006], [8.546, 10.422, 10.764], [2.019, 4.332, 9.246], [9.728, 10.24, 9.651], [2.942, 9.527, 10.044], [4.008, 9.13, 7.708], [3.581, 4.751, 9.418], [6.119, 5.39, 8.061], [0.86, 5.498, 9.129], [2.07, 2.575, 12.852], [7.649, 3.834, 12.272], [3.455, 10.267, 8.704], [8.877, 6.087, 12.909], [1.746, 9.513, 11.137], [6.698, 5.622, 6.509], [3.082, 10.198, 5.546], [0.608, 10.432, 10.416], [2.336, 0.606, 7.88], [6.112, 3.367, 12.042], [7.866, 4.524, 6.162], [10.292, 3.794, 12.502], [9.377, 0.523, 6.715], [7.292, 7.122, 6.153], [1.704, 3.716, 6.266], [3.676, 7.601, 5.413], [1.979, 0.696, 6.285], [4.019, 1.097, 11.885], [7.779, 8.844, 12.892], [3.804, 6.419, 7.593], [4.608, 0.813, 9.227], [2.171, 6.815, 12.465], [6.095, 2.247, 10.855], [8.884, 2.026, 6.262], [8.414, 7.812, 9.13], [9.402, 3.874, 8.172], [4.685, 5.792, 8.784], [0.396, 0.261, 6.137], [1.542, 3.34, 10.436], [6.318, 6.744, 12.643], [2.661, 4.949, 5.703], [9.754, 5.168, 9.077], [0.123, 4.007, 5.904], [8.88, 3.359, 14.935], [7.733, 7.176, 13.265], [3.794, 6.912, 12.304], [7.73, 7.918, 10.605], [7.172, 8.71, 6.586], [8.999, 4.655, 12.087], [1.855, 5.266, 12.072], [8.358, 9.813, 6.216], [4.127, 9.036, 6.092], [3.829, 6.07, 6.01], [2.122, 2.226, 5.709], [5.105, 6.254, 11.653], [5.164, 0.921, 10.775], [5.762, 9.239, 5.92], [9.755, 8.7, 9.16], [9.136, 4.782, 18.733], [7.654, 3.278, 19.106], [7.85, 0.423, 14.784], [4.018, 9.723, 22.851], [0.516, 5.842, 24.331], [2.265, 1.886, 23.954], [3.906, 8.749, 19.12], [7.513, 4.479, 22.861], [5.698, 6.222, 20.302], [2.266, 7.139, 23.959], [9.256, 5.889, 22.379], [7.518, 8.287, 24.386], [9.254, 0.638, 22.368], [0.516, 8.285, 24.382], [3.946, 2.029, 20.474], [0.515, 4.476, 22.856], [3.906, 7.261, 20.554], [0.588, 10.049, 20.734], [7.618, 1.905, 20.532], [5.768, 8.609, 22.57], [5.706, 5.044, 18.569], [2.264, 5.888, 22.376], [0.314, 7.258, 20.095], [0.245, 8.352, 18.258], [7.513, 3.034, 24.384], [7.515, 9.725, 22.851], [9.262, 3.363, 22.567], [9.134, 6.13, 20.248], [9.265, 8.609, 22.567], [0.514, 9.724, 22.852], [7.51, 0.592, 24.325], [0.451, 4.79, 20.686], [7.459, 8.746, 19.003], [2.555, 10.261, 18.693], [9.261, 1.888, 23.953], [5.764, 3.362, 22.57], [2.231, 0.883, 20.281], [5.767, 5.891, 22.377], [4.134, 4.715, 20.665], [8.791, 7.323, 18.302], [0.569, 3.53, 19.032], [9.458, 2.204, 18.803], [4.017, 0.589, 24.324], [2.267, 3.359, 22.564], [0.516, 3.032, 24.376], [9.436, 0.737, 20.246], [5.763, 0.639, 22.366], [4.016, 8.284, 24.381], [7.417, 4.723, 20.668], [2.266, 8.609, 22.567], [7.494, 7.306, 20.514], [5.767, 7.138, 23.964], [6.665, 4.996, 15.89], [3.956, 3.468, 19.033], [5.763, 1.885, 23.954], [5.709, 10.174, 18.603], [2.288, 7.616, 18.614], [0.507, 0.591, 24.324], [5.761, 0.952, 20.299], [5.778, 2.467, 18.89], [2.13, 6.234, 20.22], [7.422, 9.96, 20.65], [1.084, 9.291, 16.693], [0.627, 2.093, 20.514], [7.512, 5.842, 24.341], [9.264, 7.139, 23.963], [4.012, 3.031, 24.383], [4.016, 4.476, 22.858], [2.262, 0.636, 22.371], [2.288, 4.823, 18.823], [4.015, 5.841, 24.333], [4.44, 3.685, 16.76], [7.351, 9.379, 14.98], [9.29, 9.806, 18.78], [5.267, 5.173, 16.83], [2.286, 7.491, 15.983], [5.414, 9.964, 16.757], [0.369, 6.81, 16.899], [5.049, 1.023, 16.458], [7.926, 7.488, 14.868], [6.395, 2.614, 15.36], [1.978, 10.299, 12.525], [10.571, 3.876, 16.916], [2.243, 2.33, 18.485], [3.961, 9.118, 16.87], [2.124, 0.749, 16.559], [5.688, 9.474, 14.869], [9.039, 5.751, 16.532], [9.502, 2.648, 16.306], [5.678, 7.677, 18.787], [4.11, 9.986, 20.738], [1.724, 7.084, 13.961], [7.843, 2.737, 17.112], [4.3, 6.418, 16.35], [10.453, 1.294, 16.068], [3.101, 0.917, 14.563]]}, "notes_on_the_results": {"known_limit": "Where our DFT code holds a lanthanide's 4f shell in the core, it uses pslibrary's PAW files with an added f projector. That projector was set by agreement with VASP, so a repeat in VASP isn't wholly independent. "}, "run_times": ["melt and quench of 2 cells with the learned potential PET-MAD, 64 runs (168 atoms): 2,203 to 5,305 s each on 4 vCPUs (AMD EPYC, Intel Xeon).", "r²SCAN relaxation in our DFT code, 128 runs (168 atoms): 153 to 782 s each on 16 vCPUs (AMD EPYC, Intel Xeon).", "HSE06 single point in our DFT code, 4 runs (168 atoms): 536 to 917 s each on 16 vCPUs (AMD EPYC)."]}